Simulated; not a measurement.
{"property": "hyperfine couplings of a paramagnetic defect, as ESR and ENDOR would see them", "host": "orthorhombic Si₂N₂O", "formula": "Si2N2O", "defect": "B on a site of Si next to an interstitial H", "symbol": "B_Si–H_i", "charge": 1, "spin_S": "1/2", "method": "Every coupling is calculated by DFT, and not measured, in the plane-wave PAW program VASP 6.6.1 (a patched build), with the tensors as in Szász, Hornos, Marsman and Gali (Phys. Rev. B 88, 075202). Each is under its method's name: the screened hybrid HSE06; DD-PBE0, an unscreened hybrid with a share of 1/ε∞ = 0.311 of exact exchange (with ε∞ from r²SCAN in our DFT code); the meta-GGA r²SCAN; or the GGA PBEsol. With less exact exchange a trapped carrier tends to spread further. The cell has 160 sites, on r²SCAN's lattice from our DFT code, with the Γ point alone, a cutoff of 400 eV and the PAW files B, H, N, O and Si_GW. The starting structure and the spin came from an earlier search over sites, shapes and spins, in r²SCAN and HSE06 in our DFT code. HSE06 relaxed it at that spin, aiming at forces under 0.05 eV/Å. Each method was then made self-consistent at that one structure and spin, from HSE06's orbitals. The contact term includes VASP's perturbative term for the core's polarisation at B, N and O, which VASP finds with a GGA's potential in every method. It leaves out the frozen core's polarisation at Si. The calculation is scalar-relativistic, with no spin–orbit coupling, and so has no g shift and no orbital term. It has no vibrations either. Nuclear spins, moments and abundances are from EasySpin's table, after Stone (IAEA INDC(NDS)-0658 and 0650).", "lab_check": "For nuclei other than transition-metal guests' own, the method passed its check against 73 measured couplings of 45 centres: HSE06's median error in a coupling's size was 7%, with 65 within 30%. DD-PBE0's was 7%, r²SCAN's 10% and PBEsol's 19%. HSE06's median error in 16 measured quadrupole couplings' sizes was 8%, and 58 of 71 centres had the point group of their source's model. Signs weren't checked, and many of the measured values were read from abstracts or from others' tables. Another 8 measured centres have no finished calculation.", "known_error": "In tests in HSE06 on a few centres, the largest coupling of the atom with the most spin changed by up to 7% in a cell twice as large (5 centres, in SiC, AlN, Si₃N₄ and HfO₂), by up to 3% with a higher cutoff and finer grids (9 centres), and by under 1% when relaxed further (10). In the first two of those tests, weaker couplings changed by up to 11% and 6%. All of those were at the Γ point. For five more centres in smaller cells of InGaZnO₄, In₂O₃ and ZnO, three of them at a mean-value point, the higher cutoff and finer grids changed none by over 4%. In narrower gaps the spin reaches further, and the errors are larger: for Se⁺ in Si, in PBEsol, 512 sites on a mesh changed the nearest Si's coupling by about 20%, and a weaker one by over a factor of two. Each PAW file was tested on a few small radicals or free ions, against all-electron X2C in PySCF in the same functional, with the coupling's operator by our own code. Each isotope below has VASP's error in a for the worst test with s-like spin, and for the worst with pure p or d spin, whose a comes from polarisation alone, where there was such a test. Those errors are percentages of the all-electron HSE06 value, and a positive one lies on the side away from zero. With p or d spin, much of r²SCAN's and PBEsol's difference from HSE06 in a is this error in the core's treatment, so b and the atoms' spins compare the functionals more fairly. The field gradients weren't tested in that way. Quadrupole couplings of B, Zn, Ga, Ge and In may be somewhat off. Searching 61 defects again, with three times the random moves, found a lower state at 7 of their 183 stable charges (4%).", "definitions": "Couplings are for H = S·A·I, with the state's whole spin S, and include the sign of the isotope's magnetic moment. The isotropic part a is the contact term. The axial part b is half of the dipolar principal value of largest size, so an axial tensor has a + 2b along its axis and a − b across it. At g = 2, 28.0 MHz splits a line by 1 mT. Vzz is the electric field gradient's principal value of largest size, and η is |Vxx − Vyy|/|Vzz|. In the methods other than HSE06, b and Vzz are from the principal values whose axes lie nearest to HSE06's. An atom's spin is the net spin, in electrons, of all the space that is nearer to it than to any other atom, so a vacancy's is shared among its neighbours. The parts by angular momentum are those within its PAW sphere, which misses much of a diffuse orbital and can take in some of a neighbour's. Places are in Å from the defect's middle. They and the axes are in the Cartesian frame of the primitive cell below. A small v is a vacancy.", "structure_in_HSE06": {"in_words": "One B lies on a 4-fold site of Si, with 1 O at 1.43 Å and 3 N at 1.52 to 1.70 Å. One H lies between the sites, with 1 N at 1.03 Å. Those two atoms are 2.07 Å apart.", "atoms_as_element_x_y_z_spin": ["B -0.32 -0.23 0.96 -0.01", "H 0.32 0.23 -0.96 0.00", "N -0.58 -0.22 -0.73 0.00", "O 1.06 0.10 1.13 0.04", "N -0.79 -1.53 1.60 0.08", "N -1.16 1.02 1.61 0.77", "Si -1.70 0.97 -1.54 0.00", "Si -0.35 -1.85 -1.54 0.00"]}, "spin_on_all_atoms_by_element": {"HSE06": {"B": -0.01, "H": 0.0, "N": 0.93, "O": 0.08, "Si": 0.0}, "DD-PBE0": {"B": -0.01, "H": 0.0, "N": 0.94, "O": 0.07, "Si": 0.0}, "r²SCAN": {"B": -0.01, "H": 0.0, "N": 0.91, "O": 0.11, "Si": -0.01}, "PBEsol": {"B": -0.01, "H": 0.0, "N": 0.86, "O": 0.14, "Si": 0.0}}, "isotopes": {"¹¹B": {"I": "3/2", "γ/2π_MHz/T": 13.663, "Q_barn": 0.04059, "natural_abundance_percent": 80.1, "tests_on_radicals": {"with s-like spin": {"all_electron_a_in_HSE06_MHz": 375, "VASP's_error_percent": {"HSE06": 1, "r²SCAN": 2, "PBEsol": 4}}, "with pure p spin": {"all_electron_a_in_HSE06_MHz": -22.0, "VASP's_error_percent": {"HSE06": 99, "r²SCAN": -81, "PBEsol": 5}}, "VASP's_error_in_b_in_HSE06_percent": 2}}, "¹H": {"I": "1/2", "γ/2π_MHz/T": 42.577, "natural_abundance_percent": 99.9885, "tests_on_radicals": {"with s-like spin": {"all_electron_a_in_HSE06_MHz": 1440, "VASP's_error_percent": {"HSE06": 0, "r²SCAN": 1, "PBEsol": 0}}}}, "¹⁴N": {"I": "1", "γ/2π_MHz/T": 3.078, "Q_barn": 0.02044, "natural_abundance_percent": 99.632, "tests_on_radicals": {"with s-like spin": {"all_electron_a_in_HSE06_MHz": 127, "VASP's_error_percent": {"HSE06": 2, "r²SCAN": 13, "PBEsol": 5}}, "with pure p spin": {"all_electron_a_in_HSE06_MHz": 26.2, "VASP's_error_percent": {"HSE06": 6, "r²SCAN": 67, "PBEsol": 22}}, "VASP's_error_in_b_in_HSE06_percent": 3}}, "¹⁷O": {"I": "5/2", "γ/2π_MHz/T": -5.774, "Q_barn": -0.0256, "natural_abundance_percent": 0.038, "tests_on_radicals": {"with s-like spin": {"all_electron_a_in_HSE06_MHz": -275, "VASP's_error_percent": {"HSE06": 3, "r²SCAN": 15, "PBEsol": 6}}, "with pure p spin": {"all_electron_a_in_HSE06_MHz": -58.8, "VASP's_error_percent": {"HSE06": 5, "r²SCAN": 69, "PBEsol": 19}}, "VASP's_error_in_b_in_HSE06_percent": 2}}, "²⁹Si": {"I": "1/2", "γ/2π_MHz/T": -8.465, "natural_abundance_percent": 4.6832, "tests_on_radicals": {"with s-like spin": {"all_electron_a_in_HSE06_MHz": -416, "VASP's_error_percent": {"HSE06": 1, "r²SCAN": -5, "PBEsol": 2}}, "with pure p spin": {"all_electron_a_in_HSE06_MHz": -145, "VASP's_error_percent": {"HSE06": 3, "r²SCAN": -15, "PBEsol": 8}}, "VASP's_error_in_b_in_HSE06_percent": -1}}}, "about_the_shells": "No symmetry was imposed on the runs. The approximate point group has those of the crystal's operations that keep the nearby atoms within 0.07 Å (0.2 Å in a flexible network, if its bonds match), and the main spins and their couplings within 15%, in HSE06 or on a mesh if one was run. Spins and tensors are averaged over it, since the supercell and its k-point often have less symmetry than the defect. Where they split like nuclei by more than that, the group found is too low. A shell is the nuclei of one element that lie about as far from the defect's middle and whose principal values match within about 5% of the largest, by symmetry or by chance. Its values are their mean, and its place, neighbours and axis are those of one of them. Only the defect's own atoms, those with the most spin and the most strongly coupled are given, and none that lies nearly as close to the defect's image in the next cell. The values are for one frozen structure, whose spin can be gathered on fewer atoms than ESR finds. A real centre that hops or tunnels between like distortions shows their average, and one on another of the host's sites may differ.", "approximate_point_group": "C1", "shells": [{"nucleus": "¹¹B", "count": 1, "role": "the defect's own", "place_Å": "-0.32 -0.23 0.96", "from_the_nearest_atom_with_the_most_spin_Å": 1.64, "neighbours": "1 O at 1.43 Å and 3 N at 1.52 to 1.70 Å", "spin_on_each_atom": {"HSE06": -0.013, "DD-PBE0": -0.013, "r²SCAN": -0.015, "PBEsol": -0.007}, "spin_in_its_sphere_in_HSE06": {"s": -0.004, "p": -0.013}, "isotropic_a_MHz": {"HSE06": -16.1, "DD-PBE0": -16.9, "r²SCAN": -16.9, "PBEsol": -10.4}, "core's_part_of_a_in_HSE06_MHz": 1.76, "axial_b_MHz": {"HSE06": 1.91, "DD-PBE0": 2.05, "r²SCAN": 1.45, "PBEsol": 1.07}, "principal_values_in_HSE06_MHz": [-18.6, -17.3, -12.3], "axis_of_b_in_HSE06": "-0.50 0.77 0.40", "quadrupole_coupling_eQVzz/h_MHz": {"HSE06": -1.25, "DD-PBE0": -1.31, "r²SCAN": -1.17, "PBEsol": -0.97}, "η_in_HSE06": 0.8}, {"nucleus": "¹H", "count": 1, "role": "the defect's own", "place_Å": "0.32 0.23 -0.96", "from_the_nearest_atom_with_the_most_spin_Å": 3.07, "neighbours": "1 N at 1.03 Å", "spin_on_each_atom": {"HSE06": 0.0, "DD-PBE0": 0.0, "r²SCAN": 0.0, "PBEsol": 0.0}, "isotropic_a_MHz": {"HSE06": 0.21, "DD-PBE0": 0.23, "r²SCAN": 0.2, "PBEsol": 0.35}, "axial_b_MHz": {"HSE06": 1.89, "DD-PBE0": 1.99, "r²SCAN": 1.63, "PBEsol": 1.24}, "principal_values_in_HSE06_MHz": [3.99, -1.89, -1.46], "axis_of_b_in_HSE06": "-0.44 0.23 0.87"}, {"nucleus": "¹⁴N", "count": 1, "role": "the one with the most spin in HSE06", "place_Å": "-1.16 1.02 1.61", "neighbours": "1 B at 1.64 Å and 2 Si at 1.80 to 1.82 Å", "spin_on_each_atom": {"HSE06": 0.77, "DD-PBE0": 0.816, "r²SCAN": 0.658, "PBEsol": 0.469}, "spin_in_its_sphere_in_HSE06": {"s": 0.02, "p": 0.503}, "isotropic_a_MHz": {"HSE06": 29.4, "DD-PBE0": 32.2, "r²SCAN": 43.7, "PBEsol": 12.9}, "core's_part_of_a_in_HSE06_MHz": -37.0, "axial_b_MHz": {"HSE06": 37.0, "DD-PBE0": 39.0, "r²SCAN": 32.4, "PBEsol": 22.2}, "principal_values_in_HSE06_MHz": [103, -7.69, -7.62], "axis_of_b_in_HSE06": "0.86 0.45 0.24", "quadrupole_coupling_eQVzz/h_MHz": {"HSE06": 3.68, "DD-PBE0": 4.04, "r²SCAN": 2.77, "PBEsol": 1.15}, "η_in_HSE06": 0.13}, {"nucleus": "¹⁷O", "count": 1, "place_Å": "1.06 0.10 1.13", "from_the_nearest_atom_with_the_most_spin_Å": 2.45, "neighbours": "1 B at 1.43 Å and 1 Si at 1.64 Å", "spin_on_each_atom": {"HSE06": 0.039, "DD-PBE0": 0.034, "r²SCAN": 0.047, "PBEsol": 0.051}, "spin_in_its_sphere_in_HSE06": {"s": 0.002, "p": 0.035}, "isotropic_a_MHz": {"HSE06": -17.8, "DD-PBE0": -19.5, "r²SCAN": -17.7, "PBEsol": -11.9}, "core's_part_of_a_in_HSE06_MHz": 5.51, "axial_b_MHz": {"HSE06": -7.09, "DD-PBE0": -6.39, "r²SCAN": -8.38, "PBEsol": -8.5}, "principal_values_in_HSE06_MHz": [-32.0, -10.8, -10.6], "axis_of_b_in_HSE06": "-0.49 0.81 0.32", "quadrupole_coupling_eQVzz/h_MHz": {"HSE06": -6.64, "DD-PBE0": -6.76, "r²SCAN": -6.21, "PBEsol": -5.94}, "η_in_HSE06": 0.18}, {"nucleus": "²⁹Si", "count": 1, "place_Å": "-1.65 2.60 0.86", "from_the_nearest_atom_with_the_most_spin_Å": 1.82, "neighbours": "1 O at 1.61 Å and 3 N at 1.70 to 1.82 Å", "spin_on_each_atom": {"HSE06": -0.003, "DD-PBE0": -0.003, "r²SCAN": -0.006, "PBEsol": -0.001}, "spin_in_its_sphere_in_HSE06": {"s": -0.003, "p": -0.008, "d": 0.002}, "isotropic_a_MHz": {"HSE06": 25.8, "DD-PBE0": 27.6, "r²SCAN": 23.2, "PBEsol": 15.3}, "axial_b_MHz": {"HSE06": 0.39, "DD-PBE0": 0.39, "r²SCAN": 0.4, "PBEsol": 0.24}, "principal_values_in_HSE06_MHz": [26.6, 25.5, 25.3], "axis_of_b_in_HSE06": "0.65 0.74 -0.16"}, {"nucleus": "²⁹Si", "count": 1, "place_Å": "-1.64 0.92 3.35", "from_the_nearest_atom_with_the_most_spin_Å": 1.8, "neighbours": "1 O at 1.61 Å and 3 N at 1.69 to 1.80 Å", "spin_on_each_atom": {"HSE06": -0.003, "DD-PBE0": -0.003, "r²SCAN": -0.005, "PBEsol": -0.001}, "spin_in_its_sphere_in_HSE06": {"s": -0.003, "p": -0.008, "d": 0.002}, "isotropic_a_MHz": {"HSE06": 23.9, "DD-PBE0": 25.7, "r²SCAN": 21.8, "PBEsol": 15.0}, "axial_b_MHz": {"HSE06": -0.22, "DD-PBE0": -0.24, "r²SCAN": -0.29, "PBEsol": -0.12}, "principal_values_in_HSE06_MHz": [24.3, 23.9, 23.5]}, {"nucleus": "¹⁴N", "count": 1, "place_Å": "-0.79 -1.53 1.60", "from_the_nearest_atom_with_the_most_spin_Å": 2.57, "neighbours": "1 B at 1.52 Å and 2 Si at 1.73 to 1.74 Å", "spin_on_each_atom": {"HSE06": 0.077, "DD-PBE0": 0.057, "r²SCAN": 0.11, "PBEsol": 0.127}, "spin_in_its_sphere_in_HSE06": {"s": 0.002, "p": 0.055}, "isotropic_a_MHz": {"HSE06": 3.52, "DD-PBE0": 3.32, "r²SCAN": 6.05, "PBEsol": 2.79}, "core's_part_of_a_in_HSE06_MHz": -4.14, "axial_b_MHz": {"HSE06": 4.21, "DD-PBE0": 3.22, "r²SCAN": 5.86, "PBEsol": 6.33}, "principal_values_in_HSE06_MHz": [11.9, -0.85, -0.54], "axis_of_b_in_HSE06": "0.78 -0.60 -0.18", "quadrupole_coupling_eQVzz/h_MHz": {"HSE06": -2.05, "DD-PBE0": -2.24, "r²SCAN": -1.67, "PBEsol": -1.46}, "η_in_HSE06": 0.3}, {"nucleus": "¹⁷O", "count": 1, "place_Å": "-3.22 0.61 3.41", "from_the_nearest_atom_with_the_most_spin_Å": 2.77, "neighbours": "2 Si at 1.61 to 1.64 Å", "spin_on_each_atom": {"HSE06": 0.022, "DD-PBE0": 0.021, "r²SCAN": 0.025, "PBEsol": 0.025}, "spin_in_its_sphere_in_HSE06": {"s": 0.001, "p": 0.02}, "isotropic_a_MHz": {"HSE06": -3.08, "DD-PBE0": -3.61, "r²SCAN": -3.77, "PBEsol": -1.89}, "core's_part_of_a_in_HSE06_MHz": 3.39, "axial_b_MHz": {"HSE06": -4.35, "DD-PBE0": -4.15, "r²SCAN": -4.78, "PBEsol": -4.27}, "principal_values_in_HSE06_MHz": [-11.8, 1.31, 1.22], "axis_of_b_in_HSE06": "-0.39 -0.12 0.91", "quadrupole_coupling_eQVzz/h_MHz": {"HSE06": -5.54, "DD-PBE0": -5.6, "r²SCAN": -5.23, "PBEsol": -5.14}, "η_in_HSE06": 0.16}], "agreement_between_methods": {"about": "Each is against HSE06. The overlap is 1 − Σ|s − s′|/Σ(|s| + |s′|) over all atoms, and is 1 where their spins are the same. The counts and the mean are over the shells above that have a principal value of 5 MHz or more in HSE06, and the mean is of the changes' sizes, in the principal value whose axis lies nearest to that of HSE06's largest.", "DD-PBE0": {"overlap_of_the_atoms'_spins": 0.96, "shells_with_the_same_sign_of_a": "7 of 7", "same_strongest_shell": true, "mean_change_in_the_largest_principal_value_percent": 7}, "r²SCAN": {"overlap_of_the_atoms'_spins": 0.88, "shells_with_the_same_sign_of_a": "7 of 7", "same_strongest_shell": true, "mean_change_in_the_largest_principal_value_percent": 14}, "PBEsol": {"overlap_of_the_atoms'_spins": 0.7, "shells_with_the_same_sign_of_a": "7 of 7", "same_strongest_shell": true, "mean_change_in_the_largest_principal_value_percent": 30}}, "host_crystal": {"space_group": "Cmc2_1", "primitive_cell_Å": ["0.0000 0.0000 4.8559", "4.4423 2.7505 0.0000", "-4.4423 2.7505 0.0000"], "supercell_matrix": [[-2, 2, 1], [-2, -2, -1], [0, -2, 1]], "nearest_image_Å": 13.5}, "run_times": ["a rough start in PBEsol or PBEsol+U, an HSE06 relaxation, and the couplings in HSE06 and then in the three other methods, in VASP (161 atoms): 4,047 s on 16 vCPUs (AMD EPYC)."]}